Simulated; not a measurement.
{"formula": "W2As3", "space_group": "P2_1/m", "property": "plasma frequency and Fermi velocity", "method": {"name": "r²SCAN", "program": "The DFT code and BoltzTraP2 26.3.1", "known_error": "In our tests on 28 metals, its plasma frequencies missed the measured ones by 13% in the median and were mostly too high, most of all in the magnets Fe and FeSn, at 1.7 and 2.6 times the measured."}, "notes": ["BoltzTraP2 interpolated the bands from 840 irreducible k-points. The sums over the Fermi surface are at 300 K, without spin–orbit coupling. The plasma frequency is Drude's, unscreened. All electrons are taken to have one mean free path λ, which isn't calculated. Correlations that make electrons heavier are left out."], "structure": {"cell": {"a": 6.306, "b": 3.309, "c": 9.047, "beta": 106.72}, "sites": [["W", "2e", 0.0422, 0.25, 0.1393], ["W", "2e", 0.3116, 0.25, 0.4909], ["As", "2e", 0.273, 0.25, 0.9498], ["As", "2e", 0.6504, 0.25, 0.7196], ["As", "2e", 0.8774, 0.25, 0.37]], "relaxed_in": "r²SCAN", "starting_structure": "a calculated one from the Alexandria database"}, "values": {"plasma_frequency_eV": 2.31, "rms_fermi_velocity_1e5_m_per_s": 3.18, "resistivity_times_mean_free_path_1e-16_ohm_m2": 32.1, "lowest_plasma_frequency_eV": 1.62, "highest_plasma_frequency_eV": 2.98, "resistivity_times_mean_free_path_along_best_axis_1e-16_ohm_m2": 20.0, "resistivity_times_mean_free_path_along_worst_axis_1e-16_ohm_m2": 59.4}, "ground_state": {"method": "r²SCAN", "program": "dft", "energy_above_hull_meV_per_atom": 63, "magnetic_order": "none"}, "notes_on_the_results": {"notes": ["The plasma frequency is 2.98 eV along b, 2.11 at 18° from c and 1.62 at 18° from the normal to the bc plane, with a root mean square of 2.31. On their own k-mesh, these sums have 0.36 states per eV and atom at the Fermi level.", "The resistivity times λ is 20.0 × 10⁻¹⁶ Ω m² along b, 37.4 at 14° from c and 59.4 at 14° from the normal to the bc plane, with a harmonic mean of 32.1.", "The remaining notes are on the crystal's structure and ground state.", "The crystal lies 63 meV per atom above another structure of this formula, one from the Materials Project in space group C2/m."]}, "run_times": {"this_property": ["r²SCAN single point with band energies, 5 runs (10 atoms, 280 k-points): from 11 s (bands at 124 k-points) to 24 s (bands at 840 k-points) on 16 vCPUs, summing to 1.7 min.", "BoltzTraP2, band interpolation and Boltzmann transport, 3 runs (10 atoms, 6 bands): from 3 s (124 irreducible k-points) to 4 s (840 irreducible k-points) on 4 vCPUs (AMD EPYC), summing to 10 s.", "Together these used 28 vCPU-minutes."]}}